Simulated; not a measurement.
{"film": "amorphous Zn₂SiO₄", "guest": "Ti", "method": "Plane-wave PAW DFT in our DFT code, at Γ, in fixed periodic cells with one added atom of the guest. Many starts were proposed by a learned potential, and r²SCAN found every structure here, with a cutoff of 330 eV, coarse grids and a held total spin. Energies are single points at those structures, with a free spin and the program's search for lower electronic states, in r²SCAN, r²SCAN+rVV10 and PBEsol at 570 eV, and in HSE06 and DD-PBE0 at 510 eV. (The cutoffs are smooth, and the program's warnings quote their upper ends, 10% higher.) Another method may prefer another site, spin or path than r²SCAN's. DD-PBE0 is PBE0 with 1/ε∞ of exact exchange, here 0.32. A full shell with a wide gap was tested for a magnetic state only in r²SCAN. There is no spin–orbit coupling, and no thermal or zero-point term. A cell's highest filled and lowest empty Kohn–Sham levels are given where they lie at the guest, shifted for its images, which can put them outside the gap.", "cells": "The film is modelled by 5 periodic cells, with no surface, which were chosen from 8 for a low energy and a wide gap. They were quenched from the melt, with springs to keep hot anions from pairing: 5 by the learned potential NEP89, under 1 GPa, at a median of about 8 K/ps. The learned potential PET-MAD-S 1.6 then annealed each briefly and kept whichever of 320 or more local disturbances lowered it, and r²SCAN+rVV10 relaxed it to zero stress. This record uses 2 of them.", "check_against_measurements": "We found no measured energy of solution or charge level to check these against. Ten ions' bonds in silica, two silicate glasses and As₂Se₃ were a mean of 3.7% from those in X-ray absorption, and mostly too long, which missed our mark of 3%. The measured ions have compensating charges nearby, which these lack, and six are in a glass of another composition.", "known_errors": "Cells scatter by a median 0.14 eV, and in 10 trials another seed's first search moved the stablest energy by a mean of 0.15 eV (each about 6% of a typical one), and at worst by 0.65 eV. In cells four times as large, 9 energies at charge +1 moved by a mean of 0.02 eV (about 1%), 16 at +2 by 0.10 eV (2%), and 10 at higher charges by 0.25 eV (5%), and at worst by 0.53 eV. About a tenth of charged sites have a potential that is centred away from the guest, and can be further off. VASP's r²SCAN, at the same structures, differed from 21 energies of solution by a mean of 0.04 eV (1.5%). A search twice as hard found a site over 0.1 eV lower for 16 of 81 charges, and ended that much higher for 3. Real films have rarer and deeper sites, and other defects, than a few small cells do, and their density may differ.", "film_alone": {"atoms_in_a_cell": {"O": 64, "Si": 16, "Zn": 32}, "density_g_per_cm3": 4.56, "r²SCAN_permittivity_at_Γ_as_a_median_of_three_cells": {"static": 9.92, "optical": 3.15}, "gap_at_Γ_eV": {"r²SCAN": 2.85, "r²SCAN+rVV10": 2.79, "PBEsol": 2.27, "HSE06": 4.15, "DD-PBE0": 5.62}}, "definitions": "An energy of solution is that of moving one atom from its own crystal (hcp Ti, relaxed in each semilocal method on a dense mesh), or from the vacuum, to the lowest site found in a cell. Any electrons go to or from the middle of that method's gap. A real contact sets another Fermi level, and each eV higher adds the charge × 1 eV, so a negative energy needn't mean that the metal dissolves. A charge is the whole cell's, and needn't be the guest's oxidation state. Its images are corrected by Kumagai and Oba's scheme. Charges from 0 to +4 were tried. A learned potential relaxed over 100 starts in a cell, in its voids and its bonds, and at each charge r²SCAN relaxed the lowest few and some others. In cell 1 r²SCAN also started from low sites found there for Ru, Ga and Mo. In cell 2 r²SCAN also started from low sites found there for Pt and W. The guest replaces no atom, so a slow reaction with the film could end lower. A charge has values only if r²SCAN leaves no loose electron, hole or spin in the film in at least half of the cells, though the film's own bonds may take up or give a pair of electrons. A level under 0 or over the gap lies in a band. Two of the film's atoms count as bonded up to 0.33 Å over their covalent radii's sum, unless both are Si, Ge, B or P and they share two or more N, O or C neighbours. A bond is listed as broken or made only if their distance also changes by over 0.5 Å, and a metal's contacts with metals, Si or Ge aren't listed.", "references'_moments_μB": {"the_free_atom": {"r²SCAN": 4.0, "r²SCAN+rVV10": 4.0, "PBEsol": 4.0, "HSE06": 2.0, "DD-PBE0": 2.0}}, "methods_agree_on": {"the_sign_from_its_crystal": true, "the_sign_from_the_free_atom": true}, "doubts": ["Some of these results are doubtful; see the notes after them."], "notes_on_the_results": {"doubts": ["At charge +1 in cell 2, the charge may only just stay at the guest, as it didn't in the search's first look, which can have been at another site.", "At charge +2 in cell 1, in r²SCAN, r²SCAN+rVV10, PBEsol, HSE06 and DD-PBE0, an electron lies in the film, away from the guest.", "At charge +2 in cell 1, the program questions the state or energy in HSE06 and DD-PBE0 (gap_may_close).", "At charge +2 in cell 2, the charge may only just stay at the guest, as it didn't in the search's first look, which can have been at another site.", "At charge +2, the cells' sites rank quite differently in PBEsol than in r²SCAN, so the mean there is probably too high, and its levels unsure.", "At charge +3 in cell 1, in r²SCAN, r²SCAN+rVV10, PBEsol, HSE06 and DD-PBE0, an electron lies in the film, away from the guest.", "At charge +3 in cell 1, the program questions the state or energy in HSE06 and DD-PBE0 (gap_may_close).", "At charge +3, the cells' sites rank quite differently in PBEsol and DD-PBE0 than in r²SCAN, so the mean there is probably too high, and its levels unsure."]}, "run_times": ["the guest's starting places, by geometry alone, 2 runs: 5 to 7 s each on 4 vCPUs (AMD EPYC 9755).", "relaxations with a learned potential, and not DFT, 20 runs (113 atoms): 7 to 25 s each on one shared H100.", "relaxations at each charge, in r²SCAN at the searches' cutoff, in our DFT code, 2 runs (113 atoms): 158 to 164 s each on one H100.", "relaxations at each charge, in r²SCAN at the searches' cutoff, in our DFT code, 10 runs (113 atoms): 310 to 1,019 s each on 4 vCPUs (AMD EPYC 9755).", "single points in r²SCAN, then r²SCAN+rVV10, then PBEsol, with the search for lower states, in our DFT code, 10 runs (112 to 113 atoms): 65 to 376 s each on 8 vCPUs (AMD EPYC, AMD EPYC 9755).", "single points in HSE06, then DD-PBE0, with the search for lower states, in our DFT code, 2 runs (112 atoms): 13 to 15 s each on one H200.", "relaxations of the film with the guest taken out, in r²SCAN at the searches' cutoff, in our DFT code, 3 runs (112 atoms): 494 to 1,159 s each on 4 vCPUs (AMD EPYC 9755).", "single points in r²SCAN, with the search for lower states, in our DFT code, 3 runs (112 atoms): 141 to 286 s each on 8 vCPUs (AMD EPYC 9755).", "single points in HSE06, then DD-PBE0, with the search for lower states, in our DFT code, 8 runs (113 atoms): 17 to 48 s each on one H100.", "the free atom in r²SCAN, in our DFT code (1 atoms): 245 s on 8 vCPUs (AMD EPYC).", "the free atom in r²SCAN+rVV10, in our DFT code (1 atoms): 95 s on 8 vCPUs (AMD EPYC).", "the free atom in PBEsol, in our DFT code (1 atoms): 60 s on 8 vCPUs (AMD EPYC).", "the free atom in HSE06, in our DFT code (1 atoms): 80 s on 8 vCPUs (AMD EPYC).", "the free atom in DD-PBE0, in our DFT code (1 atoms): 116 s on 8 vCPUs (AMD EPYC 9755).", "the guest's own crystal, relaxed in r²SCAN, in our DFT code (2 atoms): 14 s on 8 vCPUs (AMD EPYC).", "the guest's own crystal, relaxed in r²SCAN+rVV10, in our DFT code (2 atoms): 18 s on 8 vCPUs (AMD EPYC).", "the guest's own crystal, relaxed in PBEsol, in our DFT code (2 atoms): 10 s on 8 vCPUs (AMD EPYC)."]}